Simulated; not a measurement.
{"property": "XPS core-level shifts at a defect", "host": "4H-SiC", "formula": "SiC", "space_group": "P6_3mc", "defect": "C on a site of Si next to Si on a site of C", "symbol": "C_Si–Si_C(0)", "charge": 0, "series": ["Core-level shifts of the host's atoms around native defects in 4H-SiC"], "method": "Every value is calculated by DFT, and not measured, in the plane-wave PAW program VASP 6.6.1. The cell has 160 sites, on a lattice from r²SCAN in our DFT code, with one mean-value k-point, a cutoff of 410 eV and the PAW files C and Si_GW. The start is the lowest state of this charge in an earlier search of many sites, shapes and spins, in r²SCAN and HSE06. Its relaxation is in the meta-GGA r²SCAN, as a closed shell. That state's bonds, charges and core levels are used to choose at most three atoms, within 5.5 Å of the defect. On that structure, r²SCAN, the screened hybrid HSE06 and the GGA PBEsol give each one's binding energy as the difference of two total energies (ΔSCF), without and with a whole core hole. Its electron leaves the cell, the valence electrons relax, and the atoms and the other core electrons are held. The hole has no spin, and there is no spin–orbit coupling. Such an energy holds a constant of the PAW file, so only its shift is given, from a reference in the same supercell. Our own code aligns each cell with the perfect one by its far atoms' core levels, and takes out the potential of a charged defect's images, as Kumagai and Oba's point charges (Phys. Rev. B 89, 195205) in the crystal's calculated static permittivity. Bader charges are from critic2, with the smooth valence density summed in the whole density's basins, so they can differ from all-electron ones. The warm-ups start from neutral atoms' density, which in a charged cell draws a harmless warning from VASP's mixer (BRMIX).", "definitions": "A positive shift is to a higher binding energy. It's that between two peaks of one sample, with one Fermi level, in the limit of few defects. A defect that moves the Fermi level also moves all the peaks together, which isn't counted. A charged defect's own potential is counted, with no screening by free carriers or by a nearby defect of the other sign. The initial-state part is from the Kohn–Sham core level in the ground state, and the screening part is the rest, which is negative where the electrons screen the hole better than at the reference. The final state is the one that an SCF with a closed shell reached, and there are no satellites, widths or intensities. Few atoms lie beside a dilute defect, so a shift doesn't show that its peak could be seen. A small v is a vacancy.", "lab_check": "This method missed its lab check, whose mark was a mean miss of 25%. On 36 shifts of a host's atom with one or two known bonds changed, r²SCAN's mean miss was 0.63 eV, or 56% of the measured shifts' mean size (59% in HSE06 and 52% in PBEsol). Of the 34 that were measured at 0.3 eV or more, it gave 33 the right sign and 1 almost no shift, but it gave the smaller shift of Si–H in silicon the wrong sign. All are lines of O, C, Si, Ge or As, so no metal's line was checked, and none was measured at a lone defect in a bulk crystal. They are of the same bond at a surface, at an interface or in a film, where its strain, screening and charge differ. Our shift was too large in 13 of the 14 where our defect was charged (mostly O–H), and too small in 15 of the 22 where it was neutral. On 6 shifts between two forms of a guest, mostly in heavily doped or implanted samples, r²SCAN's mean miss was 2.55 eV (89%), with every sign right. Most of that miss is from two shifts in SiO₂ between forms of opposite charge, which it made about 2.5 times too large.", "known_error": "In our tests in r²SCAN, a cell about twice as large moved 35 shifts at 16 charged defects by a mean 0.02 eV (1.5% of their mean size) and at most 0.08, and 12 shifts at 6 neutral ones by a mean 0.04 eV (6%) and at most 0.15, at a deep defect in silicon. A cutoff of 600 eV with harder PAW files for the light elements moved 20 shifts by a mean 0.01 eV (0.7%). Like atoms' core levels in the perfect cells differ by up to 0.04 eV, and mostly by under 0.01, so a shift of under 0.1 eV means little. Searching 61 defects again, with three times the random moves, found a lower state at 7 of their 183 stable charges (4%).", "notes": ["In our tests on a few gas molecules, the frozen core of this PAW file for Si made Si 2p shifts about 10% larger than all-electron ΔSCF's in PySCF with bonds to F or Cl, and about 20% with bonds to O."], "lines": [{"line": "Si 2p", "atom": "Si2", "which": "part of the defect itself, on no site of Si's own or sharing one", "neighbours_in_r²SCAN": "1 C at 1.85 Å and 3 Si at 2.19 to 2.20 Å", "against": "the mean line of Si's sites in the perfect crystal", "shift_eV": {"r²SCAN": -2.38, "HSE06": -2.34, "PBEsol": -2.15}, "agreement_between_methods": "The three methods agree on the sign. They span 0.23 eV, or 10% of their mean size.", "parts_in_r²SCAN_eV": {"initial_state": -2.1, "screening": -0.28}, "alignment_and_images_included_in_r²SCAN_eV": 0.0, "reference_sites_in_r²SCAN": [{"share": 0.5, "neighbours": "4 C at 1.88 to 1.89 Å", "Bader_charge_e": 2.74, "shift_from_the_mean_eV": -0.02}, {"share": 0.5, "neighbours": "4 C at 1.89 to 1.90 Å", "Bader_charge_e": 2.73, "shift_from_the_mean_eV": 0.02}]}, {"line": "C 1s", "atom": "C1", "which": "part of the defect itself, on no site of C's own or sharing one", "neighbours_in_r²SCAN": "3 C at 1.65 to 1.66 Å and 1 Si at 1.85 Å", "against": "the mean line of C's sites in the perfect crystal", "shift_eV": {"r²SCAN": 2.3, "HSE06": 2.33, "PBEsol": 2.21}, "agreement_between_methods": "The three methods agree on the sign. They span 0.12 eV, or 5% of their mean size.", "parts_in_r²SCAN_eV": {"initial_state": 2.47, "screening": -0.17}, "alignment_and_images_included_in_r²SCAN_eV": 0.0, "reference_sites_in_r²SCAN": [{"share": 0.5, "neighbours": "4 Si at 1.88 to 1.90 Å", "Bader_charge_e": -2.73, "shift_from_the_mean_eV": -0.03}, {"share": 0.5, "neighbours": "4 Si at 1.89 Å", "Bader_charge_e": -2.73, "shift_from_the_mean_eV": 0.03}]}], "structure_in_r²SCAN": {"shape": "One C lies on a 4-fold site of Si, with 3 C at 1.65 to 1.66 Å and 1 Si at 1.85 Å. One Si lies on a 4-fold site of C, with 1 C at 1.85 Å and 3 Si at 2.19 to 2.20 Å. Those two atoms are 1.85 Å apart. The site of Si that holds C is of kind 1 of 2, which has 4 C at 1.88 to 1.89 Å in the perfect crystal. The site of C that holds Si is of kind 1 of 2, which has 4 Si at 1.88 to 1.90 Å in the perfect crystal.", "largest_force_eV_per_Å": 0.02, "triplet_above_the_closed_shell_at_this_structure_and_k_point_eV": 2.73, "nearest_and_most_shifted_atoms": {"columns": "atom, x, y and z (Å from the defect's middle), and initial-state shift (eV; C 1s and Si 2p) from its own site in the perfect crystal, or for one of the defect's own atoms from its reference", "rows": ["C1 0.001 0.871 0.310 +2.47", "Si2 -0.001 -0.871 -0.310 -2.10", "C3 -1.389 1.506 -0.323 +0.83", "C4 1.391 1.507 -0.325 +0.83", "C5 0.000 0.697 1.965 +0.82", "Si6 1.705 -2.102 0.302 -0.55", "Si7 -1.708 -2.101 0.302 -0.55", "Si8 0.000 -1.120 -2.500 -0.54", "Si9 -1.519 3.306 0.233 -0.12", "Si10 1.519 3.311 0.229 -0.12", "Si11 -0.003 2.429 2.730 -0.10", "Si12 3.027 0.626 0.230 +0.08", "Si13 -3.029 0.629 0.229 +0.08", "Si14 1.527 -0.238 2.700 +0.07", "Si15 -1.529 -0.238 2.699 +0.07", "Si16 -1.497 1.516 -2.271 +0.07"]}, "primitive_cell_Å": ["3.0779 0.0000 0.0000", "-1.5390 2.6655 0.0000", "0.0000 0.0000 10.0772"], "supercell_matrix": [[0, 4, 0], [2, -1, -1], [-5, -2, 0]], "nearest_image_Å": 12.3}, "run_times": ["r²SCAN relaxation in VASP, with core levels and a triplet's single point (160 atoms): 389 s on 16 vCPUs (AMD EPYC).", "r²SCAN relaxation of the perfect cell in VASP, with core levels and Bader charges (160 atoms): 369 s on 16 vCPUs (AMD EPYC).", "r²SCAN single point in VASP, and its Bader charges in critic2, 2 runs (160 atoms): 179 to 228 s each on 16 vCPUs (AMD EPYC).", "r²SCAN single points without a core hole and with each, in VASP, from a semilocal warm-up, 3 runs (160 atoms): 288 to 752 s each on 16 vCPUs (AMD EPYC).", "HSE06 single point without a core hole, in VASP, from a semilocal warm-up, 2 runs (160 atoms): 641 to 651 s each on 16 vCPUs (AMD EPYC).", "HSE06 single point with a core hole, in VASP, from a semilocal warm-up, 6 runs (160 atoms): 397 to 755 s each on 16 vCPUs (AMD EPYC, Intel Xeon).", "PBEsol single points without a core hole and with each, in VASP, from a semilocal warm-up, 3 runs (160 atoms): 191 to 249 s each on 16 vCPUs (AMD EPYC).", "PBEsol single point without a core hole, in VASP, from a semilocal warm-up (160 atoms): 72 s on 16 vCPUs (AMD EPYC)."]}